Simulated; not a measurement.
{"formula": "MnCrS4", "space_group": "P2/m", "property": "one free layer's structure and bands, and the energy to peel it off the crystal", "method": {"name": "r²SCAN+rVV10", "program": "dft", "known_error": "Layers with moments or a Hubbard U are all but untested against measurement, and in our tests of r²SCAN+rVV10 on others its exfoliation energies lay within the wide scatter of measurements for three crystals and 35% under the one measurement for a fourth, and of gapless layers only graphene has been compared, whose work function it put 0.3 eV too low."}, "notes": ["The layer's values leave out spin–orbit coupling.", "The free layer keeps the order of spins that it has within the crystal, and no other was tried.", "r²SCAN can give a metal moments that the real one lacks, so the layer's may be false, and so may the bands that it has with them.", "The shortest contact between the crystal's layers is S–S.", "The layer was relaxed with about 14 Å of vacuum between its images, keeping its symmetry, and wasn't tested for distortions or unstable vibrations. Its cell is converged to about 0.3% by its stress, with any steps made between relaxations in fixed cells.", "The space group and the ground state are the bulk crystal's, as are the sizes of the errors in the later notes, though their warnings about the method hold for the layer too.", "The remaining notes are on the crystal's structure and ground state.", "Without a U, r²SCAN+rVV10 can turn an insulating sulfide or selenide with moments into a metal, as r²SCAN did GaV₄S₈ in our tests, though most such metals had no gap in HSE06 either.", "r²SCAN+rVV10 can give a metal moments that are too large, or that the real one lacks, and can choose the wrong order."], "caution": "Some of these results are doubtful; see the notes after them.", "structure": {"free_layer": {"layer_group_in_its_standard_setting": "p2/m11", "cell": {"a": 3.312, "b": 5.712, "gamma": 90.0}, "columns": ["element", "x", "y", "height_Å", "moment_within_its_sphere_μB"], "atoms": [["Mn", 0.0, 0.0, 0.0, 3.01], ["Cr", 0.5, 0.5, 0.0, 2.46], ["S", 0.0, 0.3306, -1.369, -0.16], ["S", 0.5, 0.838, -1.357, -0.15], ["S", 0.5, 0.162, 1.357, -0.15], ["S", 0.0, 0.6694, 1.369, -0.16]], "relaxed_in": "r²SCAN+rVV10"}, "bulk_crystal": {"cell": {"a": 5.788, "b": 3.341, "c": 5.942, "beta": 108.53}, "sites": [["Mn", "1a", 0, 0, 0], ["Cr", "1e", 0.5, 0.5, 0], ["S", "2m", 0.2527, 0, 0.7619], ["S", "2n", 0.2402, 0.5, 0.2363]], "relaxed_in": "r²SCAN+rVV10", "starting_structure": "a calculated one from the Alexandria database"}}, "values": {"exfoliation_energy_meV_per_Å2": 21.9, "exfoliation_energy_meV_per_atom": 71, "exfoliation_energy_from_a_better_stacking_meV_per_Å2": 25.9, "layer_band_gap_eV": 0.0, "layer_states_at_fermi_level_per_eV_per_atom": 0.38, "layer_work_function_eV": 6.36, "layer_magnetic_order": "ferromagnetic", "layer_net_moment_μB_per_formula_unit": 5.15, "layer_thickness_between_outermost_nuclei_Å": 2.74, "layer_strain_when_freed_percent": {"least": -1.3, "greatest": -0.9}, "layer_spacing_in_the_crystal_Å": 5.63, "shortest_contact_between_layers_Å": 3.52}, "ground_state": {"method": "r²SCAN+rVV10", "program": "dft", "energy_above_hull_meV_per_atom": 71, "magnetic_order": "ferromagnetic"}, "notes_on_the_results": {"notes": ["By an estimate from runs of rigid layers, the crystal would gain 4.0 meV/Å² by sliding its layers to another stacking."]}, "run_times": {"this_property": ["r²SCAN+rVV10 single point, 11 runs (6 atoms, spin-polarised): from 10 s (170 k-points, cell with vacuum) to 48 s (2,040 k-points) on 16 vCPUs, summing to 5.5 min.", "r²SCAN+rVV10 relaxation in a fixed cell, 4 runs (6 atoms, 170 k-points, spin-polarised, cell with vacuum, 4 steps): 16 to 19 s each on 16 vCPUs (AMD EPYC), summing to 70 s.", "r²SCAN+rVV10 single point with band energies, 2 runs (6 atoms, 170 k-points, spin-polarised, cell with vacuum): 12 s (bands at 12 k-points) and 20 s (bands at 200 k-points) on 16 vCPUs.", "Together these used 1.9 vCPU-hours."]}}